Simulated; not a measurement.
{"formula": "CaLaFeTiO6", "space_group": "Pc", "property": "effective masses", "method": {"name": "r²SCAN+U without spin–orbit coupling or phonons, as the bare bands' conductivity masses, averaged over each edge's carriers at 300 K", "program": "The DFT code and BoltzTraP2 26.3.1"}, "notes": ["A carrier's mass is the harmonic mean over directions.", "The distance to the next band is the least at one k-point, among the states within 0.1 eV of the edge.", "The moments are held in their order, which a real crystal may have lost at 300 K. Another order, even of nearly the same energy, can halve or double a heavy mass.", "These masses can depend strongly on the U, and with the same U two codes differed by a quarter in one of our tests. Real carriers in such a crystal may hop as small polarons, which are left out.", "The remaining notes are on the crystal's structure and ground state.", "In our tests on oxides, the gap in r²SCAN with a U missed measured ones by 0.5 eV on average, and was about as often too wide as too narrow.", "r²SCAN+U can choose the wrong magnetic order, or give one to a crystal that really has none."], "caution": "Some of these results are doubtful; see the notes after them.", "values": {"electron_mass_mₑ": 3.9, "electron_masses_by_direction_mₑ": {"along b": 2.5, "along c": 3.1, "normal to the bc plane": 21}, "electron_density_of_states_mass_mₑ": 3.7, "effective_density_of_conduction_states_at_300_K_per_cm3": 1.8e+20, "distance_to_the_next_conduction_band_of_its_spin_eV": 0.0, "hole_mass_mₑ": 3.9, "hole_masses_by_direction_mₑ": {"along b": 3.1, "along a": 3.3, "normal to the ab plane": 6.8}, "hole_density_of_states_mass_mₑ": 3.4, "effective_density_of_valence_states_at_300_K_per_cm3": 1.6e+20, "distance_to_the_next_valence_band_of_its_spin_eV": 0.0}, "structure": {"cell": {"a": 5.474, "b": 5.533, "c": 9.497, "beta": 125.18}, "sites": [["Ca", "2a", 0, 0.2071, 0], ["La", "2a", 0.4849, 0.2808, 0.5007], ["Fe", "2a", 0.7397, 0.2508, 0.2497], ["Ti", "2a", 0.2419, 0.2497, 0.7516], ["O", "2a", 0.0672, 0.0318, 0.2889], ["O", "2a", 0.4032, 0.4649, 0.2071], ["O", "2a", 0.4827, 0.0372, 0.7122], ["O", "2a", 0.5682, 0.2658, 0.9963], ["O", "2a", 0.9227, 0.2293, 0.5038], ["O", "2a", 0.9966, 0.456, 0.7921]], "relaxed_in": "r²SCAN+U (U = 2.5 eV on Fe and 1.4 eV on Ti)", "starting_structure": "a calculated one from the Materials Project"}, "ground_state": {"method": "r²SCAN+U", "program": "dft", "energy_above_hull_meV_per_atom": 13, "magnetic_order": "antiferromagnetic"}, "notes_on_the_results": {"notes": ["The magnetic cell is twice as large as the crystal's primitive cell. That folds the bands, so the next band can be the same one, brought from another wavevector."], "on_the_method": {"known_error": "We have no test on magnets or on bands as narrow as its electrons' and holes', whose masses depend strongly on the functional and the U, and whose real carriers often hop as small polarons."}}, "run_times": {"this_property": ["r²SCAN+U single point with band energies, 7 runs (40 atoms, 96 k-points, spin-polarised): from 2.1 min (bands at 39 k-points) to 8.5 min (bands at 269 k-points) on 16 vCPUs (AMD EPYC), summing to 38 min.", "BoltzTraP2, band interpolation and Boltzmann transport (40 atoms, 24 bands, 537 irreducible k-points): 10 s on 4 vCPUs (Intel Xeon).", "Together these used 10 vCPU-hours."]}}